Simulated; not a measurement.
{"formula": "Ba5AlMo2O11", "space_group": "Pnma", "property": "band gap", "method": {"name": "HSE06, without phonons or spin–orbit coupling", "program": "dft", "known_error": "In our one test on a magnet of a 4d or 5d metal HSE06's gap was about 2 eV wider than the measured one, and in 44 magnetic insulators of 3d metals it missed by 0.7 eV on average."}, "notes": ["Whether the gap is direct is judged in the zone of the magnetic cell, which is twice as large as the crystal's primitive cell and folds its bands.", "An atomic sphere holds only a third to three quarters of a 4d or 5d ion's spin.", "The remaining notes are on the crystal's structure and ground state.", "The gap in r²SCAN+U may be too narrow, but a U on Mo or W can also open a gap in a crystal that is really a metal.", "r²SCAN+U can choose the wrong magnetic order, or give one to a crystal that really has none."], "caution": "Some of these results are doubtful; see the notes after them.", "values": {"band_gap_eV": 1.69, "gap_type": "direct", "least_direct_gap_eV": 1.69, "sizes_of_the_largest_moments_within_atomic_spheres_μB": {"Mo": 0.87}}, "structure": {"cell": {"a": 18.86, "b": 5.885, "c": 11.128}, "sites": [["Ba", "4c", 0.025, 0.25, 0.1105], ["Ba", "4c", 0.0657, 0.25, 0.4724], ["Ba", "4c", 0.2548, 0.25, 0.8658], ["Ba", "4c", 0.3256, 0.25, 0.54], ["Ba", "4c", 0.3603, 0.25, 0.1809], ["Al", "4c", 0.1881, 0.25, 0.2296], ["Mo", "4c", 0.0711, 0.25, 0.7947], ["Mo", "4c", 0.4353, 0.25, 0.7903], ["O", "4c", 0.1524, 0.25, 0.687], ["O", "4c", 0.2276, 0.25, 0.087], ["O", "4c", 0.2487, 0.25, 0.3478], ["O", "4c", 0.4036, 0.25, 0.9538], ["O", "4c", 0.4722, 0.25, 0.6136], ["O", "8d", 0.0158, 0.0189, 0.6783], ["O", "8d", 0.0999, 0.0034, 0.8843], ["O", "8d", 0.1346, 0.0052, 0.2419]], "relaxed_in": "r²SCAN+U (U = 2.7 eV on Mo)", "starting_structure": "a guess, made by putting other elements into another crystal's structure, and relaxing or resizing it with learned potentials"}, "ground_state": {"method": "r²SCAN+U", "program": "dft", "energy_above_hull_meV_per_atom": 13, "band_gap_eV": 1.36, "magnetic_order": "antiferromagnetic"}, "notes_on_the_results": {"notes": ["HSE06 can hold up moments and open a false gap in a compound of a 4d or 5d metal that is really a metal, as many ruthenates and molybdates are.", "The remaining notes are on the crystal's structure and ground state.", "A U works against bonds between atoms of Mo or W, and favours moments in their place: in our tests with r²SCAN, it removed the pairs of MoO₂'s measured structure, and took the real La₂Mo₂O₇ from 9 to 67 meV per atom above the hull. This crystal has such bonds, so its energy above the hull is probably too high. Here such atoms have moments and lie near enough to bond, so those moments, the structure and any gap may be false."]}, "run_times": {"this_property": ["HSE06 single point with band energies, 2 runs (152 atoms, 2 k-points, bands at 1 k-point, spin-polarised): 3.6 to 3.9 min each on 32 vCPUs (Intel Xeon).", "PBEsol+U single point, 2 runs (152 atoms, 2 k-points, spin-polarised): 28 to 43 s each on 16 vCPUs (Intel Xeon).", "PBEsol+U search for the lowest filling of the orbitals (152 atoms, 2 k-points, spin-polarised, light settings): 20 min on 32 vCPUs (Intel Xeon).", "Together these used 15 vCPU-hours."]}}